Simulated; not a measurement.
{"material": "amorphous Sc₀.₉Mg₀.₁O₁.₂₄N₀.₁₄ on GaP", "family": "amorphous insulators on silicon, germanium and other cubic channels", "design": {"channel": "GaP", "host": "Sc", "guest": "Mg", "share": 0.1, "nitrogen": 0.1}, "what": "one periodic stack of amorphous Sc₀.₉Mg₀.₁O₁.₂₄N₀.₁₄ and GaP(001), with two interfaces", "formula": "Ga48Mg5Sc48N8O77P40", "method": "A stack is periodic, with two abrupt interfaces on GaP(001), and has no native oxide, interlayer, hydrogen or fixed charge. Both of the channel's faces end in Ga. The insulator has just enough extra anions to take the electrons of the faces' cut bonds. The insulator was melted and quenched between the faces by the learned potential PET-MAD, with every mass set to 25 u, under restraints that keep the channel whole, its back bonds free of anions, the anions apart and the film unpolarised. Then r²SCAN relaxed it for up to about eight steps at one k-point, with the channel's inner planes held, and lined up the two sides by the potentials at their atoms. The insulator's edges are medians over 6 cells of the glass alone, which PET-MAD quenched and r²SCAN relaxed. They are from PBE0 with 1/ε∞ of exact exchange, in one snapshot of PET-MAD's zero-point and 300 K vibrations. The channel's edges are HSE06's at r²SCAN's lattice, with the valence edge raised as spin–orbit coupling raises r²SCAN's. The code is our DFT code, but for the channel's lattice and spin–orbit shift and the glass's ε∞, which are VASP's.", "check_against_measurements": {"summary": "This method failed its check, against internal photoemission from one group on 12 channels and photoemission from seven groups on silicon. Between channels, a change in the insulator's conduction edge over the channel's valence edge was 0.68 eV off (root mean square), where 0.5 was allowed and predicting no change gives 0.70. A change of insulator was 0.69 eV off for electrons, against 0.64, and 0.87 for holes, against 0.92. Without silica, both were about twice as far off as predicting no change. Against internal photoemission, the conduction edges of insulators other than silica lay 0.5 eV too low on silicon, on average, and 0.5 eV too high on germanium. Barriers for holes were 0.7 eV too high on average, and Al₂O₃'s and HfO₂'s on silicon 0.9 to 2.3 eV too high. Nine of the alloy channels weren't compared, SiGe among them. The channel's gap, which the barrier for electrons subtracts, is unchecked, as are the density, the permittivity and the bonds.", "properties": {}}, "caveats": ["The potential feels no long-range field, and it sets where the ions near the interface end up, and so the interface's dipole. Melting eight pairs again in r²SCAN moved their mean barriers by up to 0.7 eV, and the standard errors leave that out.", "A stack has a gap if r²SCAN gives it over 0.3 eV at its one k-point. The others are averaged in, and the mean is unsound if they are the majority.", "By our own rule, a cell is partly crystallised if its cations' strongest Bragg peak is over half a perfect crystal's. Glassy ones have 0.15 to 0.4 of it, and some lie between.", "The hybrid's gaps of these glasses can miss those of real films by about 2 eV either way. Silica's is 9.9 eV against a measured 8.9 (Afanas'ev and Stesmans, 2000)."], "this_stack": {"electron_barrier_ev": 1.203, "hole_barrier_ev": 1.371, "r2scan_gap_at_one_k_point_ev": 1.888}, "mean_of_all_stacks": {"electron_barrier_ev": 1.197, "hole_barrier_ev": 1.375, "percent_with_a_gap": 100.0}, "partly_crystallised": false, "strongest_bragg_peak_of_the_cations": 0.349, "mean_atom_of_the_channel_faces": {"bonds_to_insulator_anions": 1.812, "bonds_to_insulator_cations": 0.062, "bonds_along_the_face": 0.0, "share_with_under_four_bonds": 0.188}, "largest_force_left_ev_angstrom": 0.097, "quench_ps": 13.8, "structure_from_learned_potential": {"lattice_angstrom": [[10.9, 0.0, 0.0], [0.0, 10.9, 0.0], [0.0, 0.0, 30.653]], "sites_fractional": [["Ga", 0.0482, 0.9931, 0.4517], ["Ga", 0.2252, 0.2375, 0.433], ["Ga", 0.9535, 0.498, 0.4534], ["Ga", 0.2845, 0.769, 0.449], ["Ga", 0.4633, 0.9757, 0.4407], ["Ga", 0.7543, 0.2566, 0.4495], ["Ga", 0.5295, 0.5174, 0.4429], ["Ga", 0.7286, 0.7448, 0.4404], ["P", 0.1173, 0.3964, 0.404], ["P", 0.3812, 0.1339, 0.3994], ["P", 0.1435, 0.872, 0.3999], ["P", 0.3889, 0.6323, 0.4007], ["P", 0.6386, 0.378, 0.3994], ["P", 0.8822, 0.1141, 0.4082], ["P", 0.6199, 0.8855, 0.3993], ["P", 0.8732, 0.6311, 0.4001], ["Ga", 0.9972, 0.2498, 0.3594], ["Ga", 0.2529, 0.0024, 0.3539], ["Ga", 0.0062, 0.7536, 0.3564], ["Ga", 0.2555, 0.5075, 0.3576], ["Ga", 0.5096, 0.2596, 0.3552], ["Ga", 0.7578, 0.0062, 0.3573], ["Ga", 0.5025, 0.7527, 0.354], ["Ga", 0.754, 0.5033, 0.3543], ["P", 0.125, 0.125, 0.3111], ["P", 0.375, 0.375, 0.3111], ["P", 0.125, 0.625, 0.3111], ["P", 0.375, 0.875, 0.3111], ["P", 0.625, 0.125, 0.3111], ["P", 0.875, 0.375, 0.3111], ["P", 0.625, 0.625, 0.3111], ["P", 0.875, 0.875, 0.3111], ["Ga", 0.0, 0.0, 0.2667], ["Ga", 0.25, 0.25, 0.2667], ["Ga", 0.0, 0.5, 0.2667], ["Ga", 0.25, 0.75, 0.2667], ["Ga", 0.5, 0.0, 0.2667], ["Ga", 0.75, 0.25, 0.2667], ["Ga", 0.5, 0.5, 0.2667], ["Ga", 0.75, 0.75, 0.2667], ["P", 0.125, 0.375, 0.2222], ["P", 0.375, 0.125, 0.2222], ["P", 0.125, 0.875, 0.2222], ["P", 0.375, 0.625, 0.2222], ["P", 0.625, 0.375, 0.2222], ["P", 0.875, 0.125, 0.2222], ["P", 0.625, 0.875, 0.2222], ["P", 0.875, 0.625, 0.2222], ["Ga", 0.0, 0.25, 0.1778], ["Ga", 0.25, 0.0, 0.1778], ["Ga", 0.0, 0.75, 0.1778], ["Ga", 0.25, 0.5, 0.1778], ["Ga", 0.5, 0.25, 0.1778], ["Ga", 0.75, 0.0, 0.1778], ["Ga", 0.5, 0.75, 0.1778], ["Ga", 0.75, 0.5, 0.1778], ["P", 0.125, 0.125, 0.1333], ["P", 0.375, 0.375, 0.1333], ["P", 0.125, 0.625, 0.1333], ["P", 0.375, 0.875, 0.1333], ["P", 0.625, 0.125, 0.1333], ["P", 0.875, 0.375, 0.1333], ["P", 0.625, 0.625, 0.1333], ["P", 0.875, 0.875, 0.1333], ["Ga", 0.0008, 0.0005, 0.0868], ["Ga", 0.2513, 0.247, 0.0871], ["Ga", 0.0043, 0.499, 0.0848], ["Ga", 0.2432, 0.7539, 0.0874], ["Ga", 0.4988, 0.998, 0.0902], ["Ga", 0.7557, 0.2488, 0.0878], ["Ga", 0.5028, 0.4919, 0.0876], ["Ga", 0.7575, 0.7452, 0.0896], ["P", 0.1348, 0.37, 0.0382], ["P", 0.3738, 0.1121, 0.045], ["P", 0.1216, 0.8789, 0.0386], ["P", 0.3594, 0.6165, 0.0423], ["P", 0.6304, 0.3649, 0.0419], ["P", 0.8786, 0.1262, 0.0401], ["P", 0.6328, 0.8796, 0.0475], ["P", 0.8787, 0.6316, 0.0401], ["Ga", 0.0313, 0.2216, 0.9944], ["Ga", 0.2494, 0.0081, 0.9928], ["Ga", 0.9658, 0.7893, 0.9911], ["Ga", 0.2921, 0.4429, 0.988], ["Ga", 0.5093, 0.2194, 0.0004], ["Ga", 0.7486, 0.0015, 0.9967], ["Ga", 0.5261, 0.7214, 0.0194], ["Ga", 0.735, 0.5159, 0.0005], ["Sc", 0.7563, 0.4042, 0.5924], ["Sc", 0.9228, 0.1586, 0.5942], ["O", 0.8501, 0.8934, 0.9663], ["Sc", 0.7084, 0.6198, 0.6729], ["Sc", 0.0673, 0.4185, 0.8251], ["O", 0.7929, 0.7043, 0.7689], ["O", 0.164, 0.3083, 0.7852], ["O", 0.0691, 0.7204, 0.9503], ["O", 0.1722, 0.5862, 0.8301], ["Sc", 0.9711, 0.7218, 0.6262], ["O", 0.6276, 0.7985, 0.9134], ["O", 0.0631, 0.5966, 0.6778], ["O", 0.6933, 0.0273, 0.8935], ["O", 0.5592, 0.8145, 0.7486], ["O", 0.7061, 0.0237, 0.726], ["Sc", 0.9723, 0.4289, 0.6596], ["Sc", 0.0926, 0.1832, 0.8975], ["O", 0.6601, 0.2961, 0.7097], ["Sc", 0.2702, 0.9247, 0.8763], ["Sc", 0.4359, 0.7099, 0.693], ["Sc", 0.6974, 0.8754, 0.6096], ["O", 0.3829, 0.4292, 0.5687], ["O", 0.0449, 0.0676, 0.779], ["O", 0.7852, 0.809, 0.4921], ["O", 0.7141, 0.3287, 0.8757], ["O", 0.6247, 0.4613, 0.7824], ["O", 0.8567, 0.9654, 0.8156], ["O", 0.3907, 0.3969, 0.6807], ["O", 0.6918, 0.1767, 0.8019], ["Sc", 0.0496, 0.9119, 0.8132], ["Sc", 0.0202, 0.4933, 0.5651], ["O", 0.2018, 0.6505, 0.4803], ["O", 0.4567, 0.0279, 0.76], ["Sc", 0.6308, 0.1753, 0.8633], ["Sc", 0.2501, 0.7085, 0.954], ["Sc", 0.5453, 0.3225, 0.6561], ["N", 0.3232, 0.9284, 0.582], ["Sc", 0.2452, 0.293, 0.581], ["Sc", 0.4484, 0.4594, 0.7473], ["O", 0.3734, 0.6743, 0.5504], ["Sc", 0.2248, 0.7013, 0.7811], ["O", 0.1319, 0.3477, 0.6941], ["O", 0.9368, 0.4971, 0.7833], ["O", 0.7034, 0.6042, 0.8499], ["Mg", 0.0639, 0.7227, 0.5112], ["O", 0.4298, 0.439, 0.483], ["O", 0.4463, 0.9792, 0.8674], ["N", 0.4027, 0.318, 0.9689], ["Sc", 0.2937, 0.5206, 0.5164], ["N", 0.0605, 0.9121, 0.5062], ["O", 0.649, 0.8469, 0.8229], ["Sc", 0.8838, 0.9271, 0.5283], ["O", 0.9405, 0.5828, 0.5063], ["O", 0.2019, 0.0949, 0.705], ["O", 0.967, 0.2602, 0.8513], ["O", 0.1338, 0.4246, 0.6148], ["Sc", 0.9453, 0.6523, 0.728], ["O", 0.0534, 0.7585, 0.7669], ["O", 0.8981, 0.3425, 0.4682], ["Sc", 0.2321, 0.0305, 0.5331], ["O", 0.6366, 0.239, 0.4902], ["Sc", 0.6118, 0.6594, 0.7872], ["O", 0.64, 0.6249, 0.4707], ["Sc", 0.4642, 0.8437, 0.5441], ["Sc", 0.5355, 0.9516, 0.7003], ["Sc", 0.52, 0.3193, 0.529], ["O", 0.2223, 0.2968, 0.8741], ["O", 0.8524, 0.8041, 0.578], ["O", 0.1437, 0.1173, 0.9641], ["Sc", 0.4765, 0.1045, 0.5971], ["O", 0.8982, 0.2495, 0.7484], ["Sc", 0.8728, 0.6248, 0.8275], ["N", 0.2573, 0.8816, 0.8045], ["O", 0.9147, 0.3306, 0.561], ["N", 0.88, 0.5426, 0.6093], ["O", 0.5839, 0.9691, 0.5711], ["O", 0.8535, 0.7427, 0.6772], ["O", 0.9659, 0.5147, 0.8728], ["O", 0.1502, 0.3895, 0.5249], ["Sc", 0.7435, 0.6515, 0.5323], ["O", 0.9438, 0.7726, 0.8581], ["O", 0.4167, 0.2729, 0.7543], ["Sc", 0.5735, 0.1729, 0.752], ["Sc", 0.3756, 0.3697, 0.9088], ["Sc", 0.7714, 0.8749, 0.8727], ["Mg", 0.2962, 0.2434, 0.6893], ["Sc", 0.5008, 0.5698, 0.5869], ["O", 0.1011, 0.6666, 0.5719], ["O", 0.4352, 0.6955, 0.8138], ["O", 0.2539, 0.7464, 0.8898], ["O", 0.5851, 0.2684, 0.5917], ["O", 0.353, 0.8888, 0.6912], ["O", 0.3708, 0.1784, 0.5415], ["Sc", 0.7446, 0.8871, 0.7694], ["Sc", 0.0803, 0.2144, 0.739], ["O", 0.6097, 0.7256, 0.5695], ["O", 0.888, 0.1085, 0.5319], ["O", 0.6024, 0.0826, 0.9732], ["O", 0.3523, 0.6379, 0.6389], ["O", 0.1125, 0.0143, 0.8707], ["Sc", 0.8677, 0.3821, 0.9032], ["Sc", 0.7442, 0.1362, 0.674], ["O", 0.5645, 0.5917, 0.7172], ["O", 0.474, 0.2693, 0.8594], ["O", 0.1113, 0.1541, 0.5676], ["O", 0.8347, 0.5027, 0.7024], ["Sc", 0.3453, 0.5979, 0.8606], ["Mg", 0.2782, 0.9851, 0.7475], ["Sc", 0.2486, 0.7497, 0.5981], ["O", 0.4967, 0.5176, 0.8907], ["O", 0.1244, 0.8487, 0.6354], ["Sc", 0.464, 0.8857, 0.8067], ["O", 0.8526, 0.2774, 0.642], ["O", 0.9723, 0.2735, 0.9409], ["O", 0.3138, 0.1744, 0.6288], ["Mg", 0.0723, 0.6618, 0.8882], ["O", 0.813, 0.0314, 0.6247], ["O", 0.6065, 0.6233, 0.9821], ["Sc", 0.538, 0.9526, 0.9241], ["Sc", 0.7829, 0.3957, 0.7512], ["Sc", 0.2305, 0.5069, 0.6717], ["O", 0.6453, 0.4868, 0.5473], ["Sc", 0.6392, 0.614, 0.9147], ["Sc", 0.0102, 0.2472, 0.5124], ["Sc", 0.3294, 0.2867, 0.8147], ["O", 0.6192, 0.4906, 0.6348], ["O", 0.3371, 0.9135, 0.9504], ["O", 0.7757, 0.5019, 0.9423], ["O", 0.5949, 0.7958, 0.6593], ["Mg", 0.5866, 0.4285, 0.8441], ["Sc", 0.2421, 0.9868, 0.648], ["N", 0.273, 0.5318, 0.9342], ["N", 0.5527, 0.1136, 0.6634], ["Sc", 0.8879, 0.1484, 0.8046], ["N", 0.3744, 0.8951, 0.4826], ["O", 0.3836, 0.4569, 0.8118], ["O", 0.3106, 0.6042, 0.7288], ["O", 0.1415, 0.1401, 0.4723]]}, "structure_after_r2scan": {"lattice_angstrom": [[10.9, 0.0, 0.0], [0.0, 10.9, 0.0], [0.0, 0.0, 30.653]], "sites_fractional": [["Ga", 0.0408, 0.9934, 0.4529], ["Ga", 0.2207, 0.2361, 0.4354], ["Ga", 0.9497, 0.4958, 0.4541], ["Ga", 0.2793, 0.769, 0.4504], ["Ga", 0.4586, 0.9744, 0.4421], ["Ga", 0.7478, 0.2572, 0.4509], ["Ga", 0.5233, 0.5169, 0.4449], ["Ga", 0.7237, 0.7412, 0.4422], ["P", 0.1143, 0.3945, 0.4047], ["P", 0.3766, 0.1328, 0.4002], ["P", 0.1394, 0.8728, 0.4009], ["P", 0.3851, 0.6326, 0.4017], ["P", 0.6335, 0.3785, 0.4005], ["P", 0.877, 0.1135, 0.4093], ["P", 0.6161, 0.8833, 0.4006], ["P", 0.8697, 0.6307, 0.4008], ["Ga", 0.995, 0.248, 0.36], ["Ga", 0.2509, 0.0007, 0.3545], ["Ga", 0.0042, 0.7524, 0.3569], ["Ga", 0.2535, 0.5054, 0.3581], ["Ga", 0.5072, 0.2577, 0.3556], ["Ga", 0.7548, 0.004, 0.3579], ["Ga", 0.5006, 0.7512, 0.3546], ["Ga", 0.7517, 0.502, 0.3549], ["P", 0.125, 0.125, 0.3111], ["P", 0.375, 0.375, 0.3111], ["P", 0.125, 0.625, 0.3111], ["P", 0.375, 0.875, 0.3111], ["P", 0.625, 0.125, 0.3111], ["P", 0.875, 0.375, 0.3111], ["P", 0.625, 0.625, 0.3111], ["P", 0.875, 0.875, 0.3111], ["Ga", 0.0, 0.0, 0.2667], ["Ga", 0.25, 0.25, 0.2667], ["Ga", 0.0, 0.5, 0.2667], ["Ga", 0.25, 0.75, 0.2667], ["Ga", 0.5, 0.0, 0.2667], ["Ga", 0.75, 0.25, 0.2667], ["Ga", 0.5, 0.5, 0.2667], ["Ga", 0.75, 0.75, 0.2667], ["P", 0.125, 0.375, 0.2222], ["P", 0.375, 0.125, 0.2222], ["P", 0.125, 0.875, 0.2222], ["P", 0.375, 0.625, 0.2222], ["P", 0.625, 0.375, 0.2222], ["P", 0.875, 0.125, 0.2222], ["P", 0.625, 0.875, 0.2222], ["P", 0.875, 0.625, 0.2222], ["Ga", 0.0, 0.25, 0.1778], ["Ga", 0.25, 0.0, 0.1778], ["Ga", 0.0, 0.75, 0.1778], ["Ga", 0.25, 0.5, 0.1778], ["Ga", 0.5, 0.25, 0.1778], ["Ga", 0.75, 0.0, 0.1778], ["Ga", 0.5, 0.75, 0.1778], ["Ga", 0.75, 0.5, 0.1778], ["P", 0.125, 0.125, 0.1333], ["P", 0.375, 0.375, 0.1333], ["P", 0.125, 0.625, 0.1333], ["P", 0.375, 0.875, 0.1333], ["P", 0.625, 0.125, 0.1333], ["P", 0.875, 0.375, 0.1333], ["P", 0.625, 0.625, 0.1333], ["P", 0.875, 0.875, 0.1333], ["Ga", 0.9991, 0.0012, 0.0869], ["Ga", 0.249, 0.2489, 0.0869], ["Ga", 0.0031, 0.4991, 0.0846], ["Ga", 0.2419, 0.7535, 0.0874], ["Ga", 0.4971, 0.9991, 0.0903], ["Ga", 0.7545, 0.2495, 0.0878], ["Ga", 0.5028, 0.4924, 0.0878], ["Ga", 0.7554, 0.7455, 0.0895], ["P", 0.1317, 0.3713, 0.0381], ["P", 0.3695, 0.1119, 0.0454], ["P", 0.1177, 0.8773, 0.0392], ["P", 0.3583, 0.6145, 0.0432], ["P", 0.6271, 0.364, 0.042], ["P", 0.8754, 0.1257, 0.0404], ["P", 0.6293, 0.8791, 0.0479], ["P", 0.8746, 0.6302, 0.0402], ["Ga", 0.027, 0.2218, 0.9945], ["Ga", 0.2434, 0.0079, 0.9932], ["Ga", 0.9582, 0.7885, 0.9921], ["Ga", 0.2912, 0.4496, 0.9891], ["Ga", 0.5039, 0.22, 0.0007], ["Ga", 0.742, 0.0016, 0.997], ["Ga", 0.5217, 0.7223, 0.0187], ["Ga", 0.7296, 0.5148, 0.0003], ["Sc", 0.7446, 0.4031, 0.5942], ["Sc", 0.9112, 0.1591, 0.5948], ["O", 0.8431, 0.8928, 0.9675], ["Sc", 0.692, 0.62, 0.6745], ["Sc", 0.0533, 0.4173, 0.8258], ["O", 0.7785, 0.7044, 0.7694], ["O", 0.1467, 0.3021, 0.7862], ["O", 0.058, 0.7176, 0.951], ["O", 0.1572, 0.5845, 0.8321], ["Sc", 0.9598, 0.721, 0.6272], ["O", 0.6152, 0.7955, 0.9151], ["O", 0.0482, 0.597, 0.6784], ["O", 0.6786, 0.0246, 0.8945], ["O", 0.5465, 0.8147, 0.7497], ["O", 0.6931, 0.0231, 0.7267], ["Sc", 0.9608, 0.4277, 0.6611], ["Sc", 0.0783, 0.1822, 0.8971], ["O", 0.6436, 0.2983, 0.7098], ["Sc", 0.2573, 0.9239, 0.8756], ["Sc", 0.4204, 0.7113, 0.6944], ["Sc", 0.688, 0.8747, 0.6114], ["O", 0.3731, 0.4289, 0.5705], ["O", 0.0234, 0.0651, 0.779], ["O", 0.7792, 0.805, 0.4939], ["O", 0.6988, 0.3214, 0.8763], ["O", 0.6095, 0.4612, 0.7836], ["O", 0.8391, 0.9648, 0.8174], ["O", 0.3749, 0.3987, 0.6824], ["O", 0.6738, 0.1764, 0.8019], ["Sc", 0.0322, 0.9111, 0.8145], ["Sc", 0.0094, 0.4921, 0.5659], ["O", 0.196, 0.6511, 0.4817], ["O", 0.4422, 0.0273, 0.7605], ["Sc", 0.6118, 0.1696, 0.8631], ["Sc", 0.2389, 0.7122, 0.9542], ["Sc", 0.5281, 0.3227, 0.6565], ["N", 0.3143, 0.9309, 0.5839], ["Sc", 0.2351, 0.293, 0.5827], ["Sc", 0.4319, 0.461, 0.7486], ["O", 0.364, 0.6751, 0.5519], ["Sc", 0.2104, 0.6997, 0.783], ["O", 0.1145, 0.3485, 0.6954], ["O", 0.922, 0.4944, 0.7836], ["O", 0.6938, 0.6057, 0.8506], ["Mg", 0.0554, 0.721, 0.5117], ["O", 0.4206, 0.4395, 0.4845], ["O", 0.4342, 0.979, 0.8681], ["N", 0.3969, 0.3204, 0.9699], ["Sc", 0.2843, 0.5203, 0.5182], ["N", 0.0518, 0.9106, 0.5071], ["O", 0.6335, 0.8441, 0.8241], ["Sc", 0.8751, 0.9256, 0.5295], ["O", 0.9334, 0.5801, 0.5071], ["O", 0.1862, 0.0948, 0.7059], ["O", 0.9516, 0.2585, 0.8518], ["O", 0.1218, 0.4251, 0.6161], ["Sc", 0.9302, 0.6521, 0.7286], ["O", 0.0369, 0.7539, 0.7697], ["O", 0.893, 0.3407, 0.469], ["Sc", 0.2236, 0.0324, 0.5344], ["O", 0.6287, 0.2395, 0.4913], ["Sc", 0.5984, 0.6589, 0.789], ["O", 0.6352, 0.622, 0.4725], ["Sc", 0.4557, 0.8433, 0.5457], ["Sc", 0.5242, 0.9505, 0.7009], ["Sc", 0.5103, 0.3188, 0.5304], ["O", 0.2067, 0.2983, 0.8746], ["O", 0.8432, 0.805, 0.5795], ["O", 0.1385, 0.1172, 0.9647], ["Sc", 0.4658, 0.1031, 0.5985], ["O", 0.879, 0.2466, 0.7477], ["Sc", 0.8625, 0.625, 0.8275], ["N", 0.2427, 0.8821, 0.8052], ["O", 0.9042, 0.329, 0.5622], ["N", 0.8663, 0.5442, 0.6086], ["O", 0.5742, 0.968, 0.5731], ["O", 0.8394, 0.7421, 0.6775], ["O", 0.9514, 0.5119, 0.8731], ["O", 0.1409, 0.3882, 0.5263], ["Sc", 0.7372, 0.6488, 0.535], ["O", 0.9304, 0.7728, 0.8593], ["O", 0.3997, 0.2731, 0.7549], ["Sc", 0.5565, 0.1728, 0.7516], ["Sc", 0.3628, 0.3689, 0.9097], ["Sc", 0.7566, 0.8725, 0.8734], ["Mg", 0.2812, 0.245, 0.6918], ["Sc", 0.4911, 0.5703, 0.588], ["O", 0.0914, 0.6651, 0.5728], ["O", 0.4199, 0.6955, 0.8144], ["O", 0.2403, 0.7465, 0.8901], ["O", 0.5727, 0.2669, 0.5929], ["O", 0.34, 0.8899, 0.692], ["O", 0.3593, 0.1788, 0.5431], ["Sc", 0.7283, 0.8863, 0.7704], ["Sc", 0.0622, 0.2111, 0.7395], ["O", 0.6017, 0.7247, 0.5714], ["O", 0.88, 0.1074, 0.5328], ["O", 0.5942, 0.0809, 0.9746], ["O", 0.3386, 0.6383, 0.6403], ["O", 0.0991, 0.013, 0.8708], ["Sc", 0.8544, 0.3761, 0.9029], ["Sc", 0.7329, 0.139, 0.6758], ["O", 0.5494, 0.5928, 0.7187], ["O", 0.4572, 0.2673, 0.8598], ["O", 0.1013, 0.1531, 0.5698], ["O", 0.8203, 0.5032, 0.7029], ["Sc", 0.3326, 0.5968, 0.8617], ["Mg", 0.2655, 0.9833, 0.7474], ["Sc", 0.2375, 0.7502, 0.5989], ["O", 0.4857, 0.5149, 0.8904], ["O", 0.1136, 0.8487, 0.6361], ["Sc", 0.4506, 0.8852, 0.8071], ["O", 0.8407, 0.279, 0.643], ["O", 0.962, 0.2713, 0.9416], ["O", 0.3044, 0.1786, 0.6311], ["Mg", 0.0584, 0.6595, 0.8891], ["O", 0.8011, 0.0331, 0.6263], ["O", 0.5996, 0.6195, 0.9829], ["Sc", 0.5258, 0.9498, 0.9255], ["Sc", 0.7667, 0.3954, 0.7514], ["Sc", 0.2169, 0.5083, 0.6727], ["O", 0.6334, 0.4858, 0.5489], ["Sc", 0.6292, 0.6097, 0.9148], ["Sc", 0.0016, 0.2464, 0.5136], ["Sc", 0.313, 0.2855, 0.8154], ["O", 0.6056, 0.4899, 0.6363], ["O", 0.3298, 0.91, 0.9517], ["O", 0.766, 0.4979, 0.9422], ["O", 0.5819, 0.7952, 0.6607], ["Mg", 0.574, 0.4227, 0.8448], ["Sc", 0.229, 0.9882, 0.6488], ["N", 0.2664, 0.535, 0.9349], ["N", 0.5405, 0.1137, 0.665], ["Sc", 0.8695, 0.1472, 0.8049], ["N", 0.3683, 0.8951, 0.4842], ["O", 0.365, 0.4564, 0.8125], ["O", 0.2952, 0.6049, 0.7302], ["O", 0.1352, 0.1389, 0.474]]}, "definitions": "The barrier for holes is the channel's valence edge less the insulator's, and that for electrons is the insulator's conduction edge less the channel's. By our own rule, the glass's valence edge passes over one filled level for every 20 anions, which in oxides usually puts it 0.2 to 0.7 eV under the highest, and with nitrogen can put it further. Its conduction edge passes over up to as many empty levels that are spread over fewer than ten atoms.", "run_times": ["r²SCAN and HSE06 on the channel's crystal in our DFT code (8 atoms): 15 s on 16 vCPUs (AMD EPYC).", "melt, quench and vibrations of the glass with PET-MAD, 6 runs (114 atoms): 1,962 to 2,820 s each on 4 vCPUs (AMD EPYC).", "r²SCAN relaxation of the glass in our DFT code, 6 runs (114 atoms): 216 to 716 s each on 16 vCPUs (Intel Xeon).", "levels of the glass in our DFT code, once with HSE06 and twice with dielectric-dependent PBE0, 6 runs (114 atoms): 264 to 464 s each on 16 vCPUs (AMD EPYC).", "melt and quench of the insulator on the channel with PET-MAD, 10 runs (226 atoms): 591 to 1,302 s each on 16 vCPUs (AMD EPYC, Intel Xeon).", "r²SCAN relaxation of the stack in our DFT code, 10 runs (226 atoms): 147 to 537 s each on 16 vCPUs (Intel Xeon)."]}